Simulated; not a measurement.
{"formula": "ZnTeO3", "space_group": "P2_1/c", "property": "refractive index and optical absorption", "method": {"name": "r²SCAN by independent particles, moved to HSE06's gap, without excitons, local fields, phonons or spin–orbit coupling", "program": "dft", "known_error": "In our tests on 54 crystals with direct gaps over 1.2 eV, it missed the refractive index measured below the gap by 3% on average, while Abbe numbers were about a quarter too high, and absorption near the edge was often only half the measured."}, "notes": ["Local fields, which are strong in a molecule or a molecular ion, would lower the index most along its bonds, and can halve the birefringence. If p, d or f levels of Te form a band edge, spin–orbit coupling mixes them, which can brighten a weak or forbidden transition, though not one that parity forbids, and can shrink the spread between polarisations.", "The onsets share the error of HSE06's gap. In our tests on 150 semiconductors to which it gave 1 to 4 eV, HSE06 missed the measured gap by 0.3 eV on average, and was up to about 1 eV too narrow in ionic ones.", "The remaining notes are on the crystal's structure and ground state.", "The gap in r²SCAN is typically 20 to 30% too narrow, by our tests."], "values": {"refractive_index_at_long_wavelengths": 2.02, "electronic_permittivity": 4.06, "refractive_index_at_589_nm": 2.07, "refractive_index_at_589_nm_by_polarisation": {"at 10° from a": 2.02, "along b": 2.05, "at 29° from c": 2.15}, "birefringence_at_long_wavelengths": 0.118, "birefringence_at_589_nm": 0.128, "abbe_number": 24, "onset_of_direct_absorption_at_1_per_μm_eV": 3.79, "onset_above_band_gap_eV": 0.04, "onset_of_direct_absorption_at_10_per_μm_eV": 4.78, "direct_absorption_at_589_nm_per_μm": 0, "efficiency_of_an_ideal_solar_cell_0.5_μm_thick_by_direct_absorption_percent": 0.3}, "structure": {"cell": {"a": 5.342, "b": 9.188, "c": 7.646, "beta": 129.01}, "sites": [["Zn", "4e", 0.1686, 0.0413, 0.3978], ["Te", "4e", 0.3396, 0.7041, 0.6012], ["O", "4e", 0.077, 0.1415, 0.1348], ["O", "4e", 0.2042, 0.6088, 0.1178], ["O", "4e", 0.3821, 0.6335, 0.8595]], "relaxed_in": "r²SCAN", "starting_structure": "a calculated one from the Open Quantum Materials Database"}, "ground_state": {"method": "r²SCAN", "program": "dft", "energy_above_hull_meV_per_atom": 33, "magnetic_order": "none"}, "notes_on_the_results": {"notes": ["Every transition is moved up by 0.82 eV, which makes the least direct gap 3.75 eV, as in HSE06. That is also its band gap.", "The transition across r²SCAN's least direct gap, at Γ, is weak: its Kane energy 2|p|²/m is 0.92 eV, as a mean over polarisations. The first transition at that point whose mean Kane energy is 1 eV or more lies 0.81 eV higher.", "Some polarisation reaches 1 per μm at 3.75 eV, and at 4.36 eV all of them do, a spread of 0.61 eV. The first polarisation lies along a and the last along b, 90° apart.", "Up to 11 eV, the mean ε₂, smoothed by 0.1 eV, has a peak of 5.5 at 6.5 eV.", "The remaining notes are on the crystal's structure and ground state.", "Another structure of this formula, a measured one (COD 1528556) in space group Pbca, lies 33 meV per atom below the crystal."]}, "run_times": {"this_property": ["HSE06 single point with band energies (20 atoms, 45 k-points, bands at 8 k-points): 17 s on 16 vCPUs (AMD EPYC).", "r²SCAN single point with independent-particle optics (20 atoms, 60 k-points, 30-point k-mesh for the optics, 154 bands, k·p interpolation between the k-points): 65 s on 4 vCPUs (AMD EPYC).", "r²SCAN single point with independent-particle optics (20 atoms, 60 k-points, 1 k-point for the optics, 33 empty bands): 20 s on 4 vCPUs (AMD EPYC).", "Together these used 10 vCPU-minutes."]}}